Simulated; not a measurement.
{"material": "amorphous Si₃₄Ge₈Se₅₈", "nominal_atomic_percent": {"Ge": 8.0, "Se": 58.0, "Si": 34.0}, "how_its_cells_were_made": "A learned potential (a NEP) cooled 6 melts of about 100 atoms (starting temperature 1200 K) at 0.7 K/ps, under 0.3 GPa, and another, PET-MAD, annealed them. VASP, in r²SCAN+rVV10 without spin, then relaxed each glass's atoms and volume at 0 K. The melts were cooled under a load, which was chosen to bring six trial glasses near their measured densities. So fast a quench leaves more disorder than a real glass has, and the composition may really crystallise or unmix.", "cell": "Number 6 of 6. One cell's values scatter about the glass's.", "atoms_in_the_cell": {"Ge": 8, "Se": 58, "Si": 34}, "structure": {"method": "A learned potential's quench, last relaxed in r²SCAN+rVV10 by our DFT code.", "cubic_cell_side_angstrom": 14.195, "positions_angstrom": {"Ge": [[0.98, 10.31, 12.64], [6.92, 2.91, 7.3], [1.14, 2.73, 10.22], [4.55, 1.2, 9.2], [0.25, 1.12, 2.53], [0.44, 5.35, 4.79], [3.07, 7.63, 7.27], [0.83, 7.45, 8.96]], "Se": [[9.54, 9.74, 1.61], [10.37, 13.31, 12.8], [9.15, 0.43, 9.23], [7.19, 4.53, 5.37], [11.03, 4.04, 5.25], [7.47, 5.52, 13.94], [11.33, 5.58, 12.54], [3.98, 11.54, 11.9], [3.01, 13.6, 2.12], [13.95, 12.88, 13.92], [3.93, 12.36, 6.12], [3.58, 8.81, 4.89], [9.37, 8.6, 12.01], [8.89, 3.93, 8.35], [4.78, 4.06, 1.93], [12.9, 8.35, 2.07], [6.97, 8.59, 3.73], [1.67, 2.92, 3.25], [13.09, 13.65, 10.27], [3.28, 3.55, 9.05], [6.38, 13.61, 4.05], [12.07, 13.74, 6.42], [12.83, 10.04, 11.83], [8.82, 1.31, 5.99], [0.48, 2.34, 6.93], [9.74, 12.74, 3.59], [1.74, 6.43, 2.75], [5.79, 12.96, 0.32], [4.14, 2.01, 5.71], [12.11, 1.12, 2.95], [4.4, 10.08, 8.5], [1.9, 8.65, 10.92], [0.26, 5.3, 10.19], [5.38, 6.68, 7.56], [8.13, 8.9, 8.34], [13.03, 1.94, 13.1], [0.29, 6.41, 13.5], [12.97, 11.47, 3.52], [2.32, 0.01, 9.63], [11.92, 2.84, 9.83], [3.2, 10.07, 1.04], [10.5, 11.34, 9.32], [10.51, 8.68, 5.08], [3.89, 6.44, 13.47], [2.7, 5.31, 5.88], [13.96, 10.79, 8.19], [5.74, 8.22, 11.12], [6.54, 9.39, 14.07], [10.95, 6.54, 9.22], [7.6, 11.71, 11.05], [12.68, 4.56, 1.88], [8.88, 2.85, 12.09], [5.39, 1.18, 11.58], [13.95, 7.63, 5.7], [2.59, 1.34, 13.67], [9.42, 6.07, 2.54], [5.96, 4.72, 10.56], [8.67, 2.29, 2.64]], "Si": [[2.51, 4.41, 1.73], [12.29, 7.56, 4.2], [0.47, 0.86, 0.13], [8.8, 9.92, 10.27], [2.81, 0.15, 5.76], [9.5, 12.96, 10.72], [4.87, 10.94, 13.92], [3.97, 9.59, 10.68], [11.88, 13.38, 4.15], [6.07, 12.03, 2.42], [11.38, 5.5, 3.55], [8.45, 0.38, 3.9], [0.65, 11.92, 4.78], [9.64, 2.56, 9.98], [2.58, 3.25, 6.88], [1.56, 13.86, 3.87], [12.55, 13.98, 12.47], [14.08, 12.72, 6.87], [7.92, 4.92, 11.75], [1.38, 0.24, 7.56], [2.49, 3.2, 12.25], [8.92, 3.27, 4.72], [9.72, 6.46, 11.17], [12.19, 5.05, 10.46], [2.11, 5.02, 13.69], [5.95, 8.4, 8.86], [9.18, 8.22, 3.29], [2.8, 10.86, 4.71], [4.87, 3.33, 12.1], [5.33, 4.71, 13.97], [13.95, 6.42, 1.51], [3.76, 11.51, 2.71], [12.83, 11.39, 10.07], [7.29, 10.04, 1.97]]}}, "density": {"method": "The volume that VASP's r²SCAN+rVV10 gave after the learned potential's quench.", "known_error": "It was about 4% under the measured density in 32 chalcogenide glasses and films.", "g_per_cm3": 3.55}, "thermal_conductivity": {"method": "Calculated by the harmonic theory of Allen and Feldman, in r²SCAN+rVV10 without spin, by our plane-wave PAW DFT code. That relaxed the cell's atoms again at its volume, to 0.003 eV/Å, and found its force constants by perturbation theory, at 300 eV and Γ. They were interpolated to 4×4×4 wavevectors. The long-ranged forces of the Born charges are left out in this cell, where the filled and empty levels at that k-point, which may be a defect's, lie within 0.5 eV, and the levels there are smeared by 0.05 eV. A mode's diffusivity sums its couplings to the others by the heat flux, and we gave that sum's delta function a Gaussian's standard deviation of 0.51 meV, which is four spacings of the lower half of the modes. The modes have Bose–Einstein statistics, and the structure is frozen at every temperature. Anharmonicity, the long free paths of sound waves, any electrons' heat and a film's interfaces are left out.", "known_error": "It usually reads low, and it failed its check on changes. For about 35 chalcogenide glasses and films at room temperature, it gave a median of about 0.75 of the measured value, and 0.6 to 1.15 for eight in ten. Most bulk selenides read about 0.7, as did Ge₂Sb₂Te₅, the best-measured film, while one laboratory's films and two Te-rich glasses mostly read high. It followed the changes among bulk Ge–Ga–Se glasses, but among like tellurides it did worse than assuming none. Other temperatures are unchecked, and many such glasses soften or crystallise below 600 K.", "at_300_k_w_per_m_k": 0.177, "along_x_y_and_z_at_300_k_w_per_m_k": [0.204, 0.169, 0.157], "by_temperature_w_per_m_k": {"100 K": 0.146, "150 K": 0.16, "200 K": 0.169, "250 K": 0.174, "300 K": 0.177, "400 K": 0.18, "500 K": 0.182, "600 K": 0.183}}, "run_times": ["r²SCAN+rVV10 relaxation, perturbation theory and Allen–Feldman sums in our DFT code (100 atoms): 972 s on 16 vCPUs (AMD EPYC)."]}